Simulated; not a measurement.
{"formula": "Ga3AlP4", "space_group": "P-43m", "property": "a dopant's or impurity's charge states, levels and formation energy", "of": {"defect": "Li on Ga's site"}, "series": ["Guests on Ga's site in Ga3AlP4 (P-43m)", "Li on Ga's site in different crystals"], "results": {"r²SCAN": {"method": {"name": "r²SCAN supercell at one k-point, searched from several starting structures in PBEsol, corrected for its size, and set against HSE06's band edges, with the energies of the states that are stable or nearly so from a larger supercell of 96 atoms", "program": "VASP 6.6.1 for the supercells and the alignment of the band edges, and our DFT code for the host's permittivities, gap in HSE06 and competing phases, with our own scripts for the search, the relaxations and the size correction", "known_error": "As it's run here, against 16 measured levels of s and p elements on a site (12 in Si or Ge), this method was 0.09 eV off on average, or 7% of the gap (34% at worst), where guessing mid-gap is 31% off. That passed our mark. It gave no value for 2 more. The tests of the method as it's run here weren't blind: the calculation, and our rules for which values count, were refined after results on those cases had been seen, though nothing was fitted to them. Formation energies were checked only for 8 interstitial 3d metals in Si, and were 0.43 eV (16%) from measured ones on average, and mostly too low.", "formation_energies": "They are VASP's, all lowered by 0.03 eV, which is our DFT code's difference from it on single points at a charge of −2, each with its own elements. That is because VASP's PAW files here are lighter."}, "values": {"host_band_gap_in_HSE06_eV": 2.29, "stable_charges": [0, -1, -2], "further_charges_may_be_stable": true, "transition_levels": [{"charges": "0/-1", "above_valence_band_eV": null, "below_conduction_band_eV": null}, {"charges": "-1/-2", "above_valence_band_eV": 0.75, "below_conduction_band_eV": 1.53}], "formation_energy_with_fermi_level_at_valence_band_top_eV": {"0": null, "-1": 2.98, "-2": 3.74}, "formation_energy_with_fermi_level_in_mid_gap_eV": 1.45, "growth_for_these_energies": {"favours_the_defect": "most", "chemical_potentials_from_elements_at_0_K_eV": {"Li": -1.19, "Ga": -0.94}, "in_equilibrium_with": ["solid LiP₂ (structure by analogy)", "solid GaP from the Materials Project", "solid AlP from the Materials Project", "solid Li₃AlP₂ from our own calculations"]}, "unpaired_electrons": {"-1": 1, "-2": 0}}, "bader_charges": {"method": "Bader's partition of r²SCAN's density in our DFT code, on VASP's structures and spins, in units of e. They are usually much smaller than formal charges.", "by_the_cell's_charge": {"+4": {"guest": 0.87, "atom_that_it_replaces": 0.92, "nearest_neighbours": [{"element": "Ga", "count": 2, "mean_charge": 0.88, "in_the_perfect_crystal": 0.92}, {"element": "Al", "count": 1, "mean_charge": 2.19, "in_the_perfect_crystal": 2.21}, {"element": "P", "count": 7, "mean_charge": -0.92, "in_the_perfect_crystal": -1.24}]}, "−1": {"guest": 0.85, "atom_that_it_replaces": 0.92, "nearest_neighbours": [{"element": "P", "count": 4, "mean_charge": -1.35, "in_the_perfect_crystal": -1.24}]}, "−2": {"guest": 0.85, "atom_that_it_replaces": 0.92, "nearest_neighbours": [{"element": "P", "count": 4, "mean_charge": -1.42, "in_the_perfect_crystal": -1.24}]}}}, "second_code": {"method": "Our DFT code repeated the stable states in r²SCAN as single points on VASP's structures and spins, with its own PAW files and its own energies of the elements. It then searched each for a lower electronic state, with the spin free and the atoms held. The structures, the band edges, any change in a larger supercell and any hydrogen-like estimate are taken from the first calculation, so those aren't checked.", "levels_above_valence_band": {"(−1/−2)": {"VASP_eV": 0.75, "dft_eV": 0.73, "difference_as_percent_of_the_gap": -1.0}}, "formation_energy_from_the_elements_in_mid_gap": {"VASP_eV": 1.22, "dft_eV": 1.19, "difference_as_percent": -2.5}, "search_by_charge": {"+4": "It found no state more than 0.05 eV lower.", "−1": "It found no state more than 0.05 eV lower.", "−2": "It found no state more than 0.05 eV lower."}}}, "HSE06": {"method": {"name": "HSE06 supercell at one k-point, with the atoms relaxed from where r²SCAN left them after a search in PBEsol, and corrected for its size, with r²SCAN's changes of energy in a larger supercell of 96 atoms", "program": "Our DFT code, after the semilocal runs in VASP 6.6.1, with our own scripts for the search, the relaxations and the size correction", "known_error": "As it's run here, against 18 measured levels of s and p elements on a site (13 in Si or Ge), this method was 0.08 eV off on average, or 9% of the gap (36% at worst), and mostly too high, where guessing mid-gap is 32% off. That passed our mark. The tests of the method as it's run here weren't blind: the calculation, and our rules for which values count, were refined after results on those cases had been seen, though nothing was fitted to them."}, "values": {"host_band_gap_eV": 2.29, "stable_charges": [0, -1, -2], "further_charges_may_be_stable": true, "transition_levels": [{"charges": "0/-1", "above_valence_band_eV": 0.28, "below_conduction_band_eV": 2.0, "doubt": "Its hole may be widely spread, which in so small a cell makes it too deep"}, {"charges": "-1/-2", "above_valence_band_eV": 0.67, "below_conduction_band_eV": 1.61}], "capture_of_a_carrier": {"charge_before": -1, "captures": "electron", "zero_phonon_line_eV": 1.61, "relaxation_energy_eV": 0.37, "mean_phonon_energy_meV": 35, "huang_rhys_factor": 10.8, "classical_barrier_to_nonradiative_capture_eV": 1.04, "emission_peak_if_radiative_eV": 1.24, "emission_width_at_300_K_eV": 0.35}}}, "DD-RSH-CAM": {"method": {"name": "DD-RSH-CAM supercell at one k-point, with the atoms relaxed from where r²SCAN left them after a search in PBEsol, and corrected for its size, with r²SCAN's changes of energy in a larger supercell of 96 atoms", "program": "Our DFT code, after the semilocal runs in VASP 6.6.1, with our own scripts for the search, the relaxations and the size correction", "known_error": "As it's run here, against 16 measured levels of s and p elements on a site (13 in Si or Ge), this method was 0.10 eV off on average, or 10% of the gap (42% at worst), and mostly too high, where guessing mid-gap is 31% off. That passed our mark. It gave no value for 2 more. The tests of the method as it's run here weren't blind: the calculation, and our rules for which values count, were refined after results on those cases had been seen, though nothing was fitted to them."}, "values": {"host_band_gap_eV": 2.37, "stable_charges": [0, -1, -2], "further_charges_may_be_stable": true, "transition_levels": [{"charges": "0/-1", "above_valence_band_eV": 0.37, "below_conduction_band_eV": 2.0, "doubt": "Its hole may be widely spread, which in so small a cell makes it too deep"}, {"charges": "-1/-2", "above_valence_band_eV": 0.75, "below_conduction_band_eV": 1.62}], "capture_of_a_carrier": {"charge_before": -1, "captures": "electron", "zero_phonon_line_eV": 1.62, "relaxation_energy_eV": 0.37, "mean_phonon_energy_meV": 34, "huang_rhys_factor": 10.9, "classical_barrier_to_nonradiative_capture_eV": 1.05, "emission_peak_if_radiative_eV": 1.25, "emission_width_at_300_K_eV": 0.35}}}}, "formation_energy_from_the_elements_in_mid_gap": {"about": "The guest comes from its element at 0 K, and any atom that it replaces returns to its own, so no compound limits their chemical potentials. The Fermi level is in the middle of HSE06's gap, and each method has its own lowest charge there. The elements have r²SCAN's structures and magnetic orders in each method, but for weak moments and moves worth under 0.05 eV, and any change that r²SCAN found in a larger supercell is added in each. Unless it's noted otherwise, the r²SCAN and rev-vdW-DF2 values are VASP's, shifted by our DFT code's difference from it on single points in r²SCAN. The HSE06 value comes from the same code and supercells as its levels, with no dispersion forces. The rev-vdW-DF2 value comes from single points in VASP on r²SCAN's structures and spins, at each charge within 0.5 eV of the lowest in r²SCAN. HSE06's and rev-vdW-DF2's formation energies haven't been checked against measurements.", "r²SCAN": {"program": "VASP, shifted towards our DFT code", "charge": -2, "energy_eV": 1.19}, "HSE06": {"program": "our DFT code", "charge": -2, "energy_eV": 1.32, "by_charge_with_fermi_level_at_valence_band_top_eV": {"0": 2.65, "−1": 2.93, "−2": 3.61}}, "rev-vdW-DF2": {"program": "VASP, shifted towards our DFT code", "charge": -2, "energy_eV": 0.92}, "agreement": {"on_the_sign": "they agree", "spread_eV": 0.4, "spread_as_percent_of_the_mean_size": 35}}, "explaining_quantities": {"about": "These are for the first supercell, and the charges that came out stable, except those whose energy is only an estimate. Each functional relaxes from the last one's structure, and stops once it's predicted to gain under 8 meV more (16 in r²SCAN, after its first step), so distances may be a few hundredths of an Å off its own minimum, or still the last one's. One k-point can split bonds that should be equal, by as much as 6% for a soft centre in a narrow gap, and so a splitting of that size doesn't show a real distortion. A guest's move off its site may be false too. Orbitals are Kohn–Sham ones at the supercell's one k-point, which misses the band edges, and count from that functional's own valence-band top with no correction for the cell's charge, so they aren't transition levels. The nearest atoms needn't all be bonded.", "host_band_edges_on_r²SCAN's_structure_with_the_mean_potentials_aligned": {"r²SCAN": {"valence_band_top_eV": 0.0, "conduction_band_bottom_eV": 1.89}, "HSE06": {"valence_band_top_eV": -0.26, "conduction_band_bottom_eV": 2.03}}, "host_static_permittivity_in_r²SCAN_principal_values": [10.9, 10.9, 10.9], "r²SCAN": {"moments_and_shares": "within VASP's atomic spheres", "nearest_atoms_of_the_replaced_atom_Å": {"P": [2.36, 2.36, 2.36, 2.36]}, "by_charge": {"+4": {"is_settled": false, "nearest_atoms_Å": {"Ga": [2.46, 2.47], "P": [2.5, 2.62, 2.64, 2.64, 2.71, 2.72, 2.73], "Al": [2.5]}, "guest_off_its_site_Å": 2.39, "largest_move_of_a_host_atom_Å": 2.26, "the_cell's_moment_μB": 0, "highest_filled_orbital": {"eV": -0.75, "percent_on_the_guest": 0}, "lowest_empty_orbital": {"eV": 1.26, "percent_on_the_guest": 0}}, "-1": {"nearest_atoms_Å": {"P": [2.36, 2.36, 2.36, 2.54]}, "guest_off_its_site_Å": 0.06, "largest_move_of_a_host_atom_Å": 0.12, "the_cell's_moment_μB": 1, "moment_on_the_guest_μB": 0.02, "highest_filled_orbital": {"eV": -0.17, "percent_on_the_guest": 5}, "lowest_empty_orbital": {"eV": 0.06, "percent_on_the_guest": 4}}, "-2": {"nearest_atoms_Å": {"P": [2.36, 2.36, 2.37, 2.37]}, "guest_off_its_site_Å": 0.01, "largest_move_of_a_host_atom_Å": 0.07, "the_cell's_moment_μB": 0, "highest_filled_orbital": {"eV": -0.11, "percent_on_the_guest": 4}, "lowest_empty_orbital": {"eV": 2.23, "percent_on_the_guest": 0}}}}, "HSE06": {"moments_and_shares": "Hirshfeld's and Voronoi's, in our DFT code", "nearest_atoms_of_the_replaced_atom_Å": {"P": [2.36, 2.36, 2.36, 2.36]}, "by_charge": {"+4": {"is_settled": false, "nearest_atoms_Å": {"Ga": [2.46, 2.47], "Al": [2.51], "P": [2.51, 2.61, 2.62, 2.64, 2.7, 2.71, 2.72]}, "guest_off_its_site_Å": 2.39, "largest_move_of_a_host_atom_Å": 2.25, "the_cell's_moment_μB": 0, "highest_filled_orbital": {"eV": -0.79, "percent_on_the_guest": 1}, "lowest_empty_orbital": {"eV": 1.74, "percent_on_the_guest": 0}}, "0": {"nearest_atoms_Å": {"P": [2.35, 2.38, 2.57, 2.57]}, "guest_off_its_site_Å": 0.05, "largest_move_of_a_host_atom_Å": 0.24, "the_cell's_moment_μB": 2, "moment_on_the_guest_μB": 0.09, "highest_filled_orbital": {"eV": -0.39, "percent_on_the_guest": 7}, "lowest_empty_orbital": {"eV": 0.43, "percent_on_the_guest": 9}}, "-1": {"nearest_atoms_Å": {"P": [2.35, 2.36, 2.37, 2.6]}, "guest_off_its_site_Å": 0.02, "largest_move_of_a_host_atom_Å": 0.23, "the_cell's_moment_μB": 1, "moment_on_the_guest_μB": 0.04, "highest_filled_orbital": {"eV": -0.27, "percent_on_the_guest": 7}, "lowest_empty_orbital": {"eV": 0.53, "percent_on_the_guest": 8}}, "-2": {"nearest_atoms_Å": {"P": [2.36, 2.36, 2.36, 2.37]}, "guest_off_its_site_Å": 0.01, "largest_move_of_a_host_atom_Å": 0.07, "the_cell's_moment_μB": 0, "highest_filled_orbital": {"eV": -0.18, "percent_on_the_guest": 7}, "lowest_empty_orbital": {"eV": 2.65, "percent_on_the_guest": 1}}}}, "DD-RSH-CAM": {"moments_and_shares": "Hirshfeld's and Voronoi's, in our DFT code", "nearest_atoms_of_the_replaced_atom_Å": {"P": [2.37, 2.37, 2.37, 2.37]}, "by_charge": {"+4": {"is_settled": false, "nearest_atoms_Å": {"Ga": [2.47, 2.48], "Al": [2.5], "P": [2.52, 2.6, 2.62, 2.63, 2.7, 2.71, 2.71]}, "guest_off_its_site_Å": 2.38, "largest_move_of_a_host_atom_Å": 2.23, "the_cell's_moment_μB": 0, "highest_filled_orbital": {"eV": -0.78, "percent_on_the_guest": 1}, "lowest_empty_orbital": {"eV": 1.84, "percent_on_the_guest": 0}}, "0": {"nearest_atoms_Å": {"P": [2.33, 2.37, 2.54, 2.54]}, "guest_off_its_site_Å": 0.05, "largest_move_of_a_host_atom_Å": 0.2, "the_cell's_moment_μB": 2, "moment_on_the_guest_μB": 0.09, "highest_filled_orbital": {"eV": -0.38, "percent_on_the_guest": 7}, "lowest_empty_orbital": {"eV": 0.56, "percent_on_the_guest": 9}}, "-1": {"nearest_atoms_Å": {"P": [2.34, 2.35, 2.36, 2.59]}, "guest_off_its_site_Å": 0.02, "largest_move_of_a_host_atom_Å": 0.22, "the_cell's_moment_μB": 1, "moment_on_the_guest_μB": 0.04, "highest_filled_orbital": {"eV": -0.25, "percent_on_the_guest": 7}, "lowest_empty_orbital": {"eV": 0.66, "percent_on_the_guest": 8}}, "-2": {"nearest_atoms_Å": {"P": [2.36, 2.36, 2.36, 2.36]}, "guest_off_its_site_Å": 0.01, "largest_move_of_a_host_atom_Å": 0.07, "the_cell's_moment_μB": 0, "highest_filled_orbital": {"eV": -0.16, "percent_on_the_guest": 7}, "lowest_empty_orbital": {"eV": 2.77, "percent_on_the_guest": 1}}}}}, "structure": {"host": {"relaxed_in": "r²SCAN", "relaxed_by": "our DFT code", "cell": {"a": 5.459}, "sites": [["Ga", "3c", 0, 0.5, 0.5], ["Al", "1a", 0, 0, 0], ["P", "4e", 0.25, 0.25, 0.25]], "starting_structure": "an ordered model of a disordered alloy, made by putting other elements into a structure from the Materials Project or the Crystallography Open Database and relaxing it with the learned potential PET-OMat"}, "defect_in_r²SCAN": {"supercell_vectors_Å": [[-5.459, -5.459, 5.459], [-5.459, 5.459, 5.459], [-5.459, 0.0, -10.919]], "the_16_nearest_atoms_from_the_guest_by_charge_Å": {"+4, not settled": [["Ga", -1.43, 1.38, -1.44], ["Ga", -1.43, -1.45, 1.39], ["P", 1.45, 1.43, 1.44], ["Al", 1.42, -1.46, -1.45], ["P", 0.08, 2.62, 0.06], ["P", 0.08, 0.04, 2.64], ["P", 2.64, 0.05, 0.06], ["P", -2.71, -0.01, 0.0], ["P", 0.02, -0.01, -2.72], ["P", 0.03, -2.73, 0.0], ["Al", -4.03, -1.4, -1.38], ["Ga", -1.33, 4.06, 1.37], ["Ga", -1.32, 1.39, 4.06], ["Al", 1.41, 4.06, -1.34], ["Ga", 1.4, -4.05, 1.38], ["Al", 1.44, -1.35, 4.05]], "-1": [["P", -1.31, 1.42, -1.34], ["P", -1.31, -1.36, 1.42], ["P", 1.43, -1.34, -1.32], ["P", 1.49, 1.45, 1.46], ["Ga", -2.65, 0.06, -2.68], ["Ga", -2.65, -2.7, 0.07], ["Al", 0.09, -2.69, -2.68], ["Ga", -2.67, -0.03, 2.74], ["Ga", -2.68, 2.74, -0.01], ["Al", 0.01, 2.75, -2.7], ["Ga", 2.76, -0.03, -2.69], ["Al", 0.02, -2.71, 2.75], ["Ga", 2.76, -2.72, -0.02], ["Al", 0.01, 2.75, 2.75], ["Ga", 2.78, 2.75, -0.01], ["Ga", 2.78, -0.01, 2.75]], "-2": [["P", -1.36, 1.36, -1.37], ["P", 1.35, -1.39, -1.36], ["P", 1.36, 1.36, 1.37], ["P", -1.36, -1.39, 1.36], ["Ga", 2.71, 2.7, 0.04], ["Ga", -2.71, 2.7, -0.04], ["Ga", 2.7, -0.07, -2.71], ["Al", 0.03, 2.7, 2.71], ["Al", -0.03, 2.7, -2.71], ["Ga", 2.7, 0.03, 2.71], ["Ga", -2.71, -0.07, 2.71], ["Ga", -2.71, 0.03, -2.71], ["Ga", 2.71, -2.74, -0.05], ["Ga", -2.71, -2.74, 0.05], ["Al", 0.05, -2.74, -2.72], ["Al", -0.05, -2.74, 2.72]]}}}, "notes": {"on all the methods": ["Charges from +4 to −2 were calculated, in a supercell of 48 atoms whose images lie 9.5 Å apart. There, at one mean-value k-point, away from Γ, VASP relaxed 91 defect structures with PBEsol, and then, with r²SCAN, the best at each charge that the defect held. A relaxation stops, often at its first step in the second functional, once it is predicted to gain under 4 meV more in the first or 8 meV in the second (16 after its first step), and that gain is counted. One that runs out of steps may have up to 50 meV left. The size correction (after Kumagai and Oba) uses a static permittivity of 10.9. Of the structures in PBEsol, 44 began from random distortions, at charges of +4, +3, 0, −1 and −2, and 20 of these came to no usable end. Where PBEsol left other forms near the best there, the lowest few were relaxed in r²SCAN too. Last, nine in PBEsol began from the best structure of a nearby charge, which led to a lower state at a charge of +2. That stage, with its finds carried to nearby charges, lowered the first supercell's own state by 0.09 eV at +2.", "At a charge of +4 it has moved so far that it is really an interstitial beside a vacancy.", "This Li has no valence electron left to give once the defect's charge is −2, so at +4 the further holes are on the host's atoms.", "Only the nearest neighbours are listed, so longer bonds may be left out.", "Every value leaves out spin–orbit coupling, which in r²SCAN narrows the host's gap by 0.02 eV (1%).", "The host was relaxed with its symmetry kept. On a coarser k-mesh that both codes took, VASP's gap with the supercell's PAW files differs from our DFT code's in HSE06 by +0.000 eV (+0.0%), and in DD-RSH-CAM by +0.007 eV (+0.3%).", "DD-RSH-CAM's share of exact exchange comes from the electronic permittivity in r²SCAN, and wasn't made self-consistent. Fitted to the screening in the random-phase approximation on r²SCAN's bands, its inverse range is 1.25 Å⁻¹.", "The search can still miss a lower structure. In 91 settled defects of a random sample, twelve further random starting structures at each charge that they held lowered the least energy at some Fermi level by over 0.1 eV in 11, in r²SCAN's first supercell. The median of those falls was 0.4 eV (17% of the gap), and the largest 1.9 eV. Counting unstable charges too, 27 of 424 states fell by over 0.1 eV. This record's values include no such further random structures.", "At a charge of +2, the search's last stage replaced its earlier state, for a gain of under 0.5 eV. That earlier state could still be the lower in a larger supercell or a hybrid.", "To scale any error here, 0.1 eV is 4.4% of this crystal's gap in HSE06. The tests and other runs of ours that the methods' notes cite mostly used earlier builds of the programs."], "on r²SCAN": ["Aligned by the mean electrostatic potential, HSE06's valence-band top lies 0.26 eV below r²SCAN's, and its conduction-band bottom 0.14 eV above r²SCAN's, whose gap is 1.89 eV with the supercell's settings. Unless it is said below, a deep level stays put while those edges move, so its depth changes by that edge's shift.", "With r²SCAN, VASP also relaxed the states that are stable or nearly so in a larger supercell, of 96 atoms whose images lie 13.4 Å apart, and corrected them likewise. That changed their energies by +0.04 eV at +4, −0.11 eV at +3, −0.29 eV at +2, −0.43 eV at +1, −0.31 eV at 0, −0.18 eV at −1, −0.09 eV at −1 with the hole trapped and 0.00 eV at −2. The results include those changes, while the structures and the relaxation that follows a capture are the first cell's. Any other charge takes the change of the nearest one that was repeated without a trapped carrier. Counting from the valence-band top, the first cell alone gave (+4/−1) unsettled at 0.08 eV; (−1/−2) at 0.64 eV. A still larger cell might move (−1/−2) by up to as much again, either way.", "The level (0/−1) isn't given: a further hole may well be held like the one before it, but this method can't show how deeply.", "At a charge of −2, it has 4 P at 2.37 Å, where Ga had 4 P at 2.36 Å. At a charge of −1, with one unpaired electron and 44% of the atoms' spin on one P, it has 4 P at 2.36 to 2.54 Å, where Ga had 4 P at 2.36 Å. At a charge of +4, it has 2 Ga at 2.46 Å, 1 Al at 2.50 Å and 7 P at 2.50 to 2.73 Å, where Ga had 4 P at 2.36 Å, and lies 2.4 Å off the site, and one P atom has moved 2.3 Å towards the defect's site, and two P have formed a bond of 2.28 Å.", "At a charge of +2 it or the atoms near it can rearrange, but the best such structure that was found misses being stable by 0.35 eV where it comes nearest: it has 2 Ga at 2.47 Å, 7 P at 2.48 to 2.74 Å and 1 Al at 2.53 Å, where Ga had 4 P at 2.36 Å, and lies 2.5 Å off the site, and one P atom has moved 2.3 Å towards the defect's site, and two P have formed a bond of 2.29 Å.", "These energies put the crystal 3 meV per atom above its competing phases of other formulas, which is within the functional's error, so it is taken as level with them, which narrows the chemical potentials' range or fixes them.", "By the forces that set off that motion, the phonons' mean energy is 38 meV, and so the Huang–Rhys factor is 4.4. That makes the band 0.19 eV wide at half its height in the cold, and 0.24 eV at 300 K. The two states' parabolas cross 2.7 eV up, which is the classical barrier to capture without light. Any error in HSE06's gap passes into these energies. Stiff modes rule the phonons' mean energy, so the Huang–Rhys factor is a lower bound. In our tests of an earlier version of this method in GaN, emission peaks were 0.15 to 0.9 eV too low, or 4 to 26% of its gap.", "These further numbers aren't settled. By r²SCAN's own states, at +4, +3, +2, +1, 0, −1 and −2, (0/−1) lies 0.11 eV inside the valence band, and (+4/−1) lies 0.05 eV above the valence-band top. A carrier in a wide orbital is counted from its band edge there, and moves with it from r²SCAN to HSE06. The energy of so spread a hole depends on the cell. At its one k-point, the perfect crystal's highest filled level lies 0.61 eV below the valence-band top.", "Whether a charge more positive than 0 is stable isn't known, since that turns on an energy that this method can't give.", "These numbers aren't settled, and are only for information. With the Fermi level at the valence-band top, the formation energy came out at 2.73 eV at a charge of +4, 3.04 eV at +3, 3.16 eV at +2, 3.12 eV at +1 and 2.91 eV or less at 0. A bound isn't a run's energy, but that of the next charge with a weakly bound carrier added.", "With the Fermi level less than 0.42 eV below the conduction-band bottom its energy is below zero, so it would form until it had pushed the Fermi level back.", "The chemical potentials rest on energies at 0 K in r²SCAN, by our DFT code, of the elements, the host and any competing phases, each relaxed within its symmetry and searched for lower magnetic states in small cells. Those phases were picked from lists of known and predicted crystals by earlier calculations and learned potentials' estimates, so one may have been missed. Unmeasured cells that seem to be only the host with a little of the guest weren't counted.", "The potentials depend on a compound of which our lists have no measured structure. If it isn't really so stable, the defect would usually cost less."], "on HSE06": ["Our DFT code then relaxed the perfect cell and eight of the defect's structures in HSE06, on the same lattice. The perfect cell's atoms hardly moved. The valence-band top and the gap of 2.29 eV are HSE06's by our DFT code for the crystal's own cell, whose atoms were relaxed likewise, but on a k-mesh and with its symmetry kept. That hardly changed the gap.", "A carrier that is widely spread in r²SCAN isn't shown to be localised in the hybrid. In so small a cell such a hole's exchange with itself and the size correction tend to make its level too deep, and it may really be shallow.", "A charge of +4 isn't counted, since its last carriers may belong to the host, and stay near the defect only in so small a cell. But it may be a real state of the defect.", "At each structure's end our DFT code searched for a lower electronic state, with the net spin free. The atoms were held in that search, so it can miss a state that is lower only once they have moved. For the states that count it found none more than 0.03 eV lower.", "With r²SCAN, VASP also relaxed the states that are stable or nearly so in a larger supercell, of 96 atoms whose images lie 13.4 Å apart, and corrected them likewise. That changed their energies by +0.04 eV at +4, −0.11 eV at +3, −0.29 eV at +2, −0.43 eV at +1, −0.31 eV at 0, −0.18 eV at −1 and 0.00 eV at −2. HSE06 wasn't run in that cell, and its energies at those charges are given the same changes. A still larger cell might move a level by up to as much again, either way. Any other charge takes the change of the nearest one that was repeated without a trapped carrier. Where its own hole is spread and not trapped, that state takes the change of the one without it.", "As the Fermi level rises through the gap, the defect's charge seems to go from +4 to 0, then −1, then −2. (+4/0) isn't settled, and came out 0.07 eV above the valence-band top and 2.21 eV below the conduction-band bottom. It takes more than one electron at once (negative U), and there the charge +3 lies 0.33 eV higher, +2 lies 0.33 eV higher and +1 lies 0.23 eV higher. (0/−1) lies 0.28 eV above the valence-band top and 2.00 eV below the conduction-band bottom. (−1/−2) lies 0.67 eV above the valence-band top and 1.61 eV below the conduction-band bottom.", "Counting from the valence-band top, the study from r²SCAN's energies, in the same gap, has (+4/0) not settled; (0/−1) not settled; (−1/−2) at 0.75 eV. Not all of that study's levels are settled.", "At a charge of −2, it has 4 P at 2.37 Å, where Ga had 4 P at 2.36 Å. At a charge of −1, with one unpaired electron and 54% of the atoms' spin on one P, it has 4 P at 2.35 to 2.60 Å, where Ga had 4 P at 2.36 Å. At a charge of 0, with two unpaired electrons and 52% of the atoms' spin on two P, it has 4 P at 2.35 to 2.57 Å, where Ga had 4 P at 2.36 Å.", "At a charge of +2 it can rearrange, but the best such structure that was found misses being stable by 0.33 eV where it comes nearest: it has 2 Ga at 2.47 Å, 7 P at 2.49 to 2.73 Å and 1 Al at 2.53 Å, where Ga had 4 P at 2.36 Å, and lies 2.5 Å off the site, and one P atom has moved 2.3 Å towards the defect's site, and two P have formed a bond of 2.28 Å.", "The defect's own relaxation in HSE06 gained 0.01 eV at +4, 0.01 eV at +3, 0.02 eV at +2, 0.01 eV at +1, 0.04 eV at 0, 0.01 eV at −1 and 0.00 eV at −2.", "At a charge of −1 the defect can capture an electron from the conduction-band bottom, which frees 1.61 eV. The atoms then move, by 2.3 amu^½ Å in mass-weighted distance, and give 0.37 eV to phonons, so the emission peaks at 1.24 eV. Of that relaxation, 0.06 eV is the correction for the cell's size, mostly for the ions' polarisation beyond it. The motion and its forces are only those within the cell. By the forces that set off that motion, the phonons' mean energy is 35 meV, and so the Huang–Rhys factor is 11. That makes the band 0.27 eV wide at half its height in the cold, and 0.35 eV at 300 K. The two states' parabolas cross 1.0 eV up, which is the classical barrier to capture without light. Any error in HSE06's gap passes into these energies. Stiff modes rule the phonons' mean energy, so the Huang–Rhys factor is a lower bound. This hybrid's light, as it's calculated here, wasn't checked against measurement.", "That near the valence-band top, and at so high a charge, (+4/0) may not lie in the gap at all, given the error of the correction for the cell's size.", "The search can miss holes that are trapped on separate anions, and the hybrid was given a further start for them only where its notes say so, on one choice of atoms. So a state with several holes may lie lower than any here, by some tenths of an eV or more, which would move or add levels on the valence band's side."], "on DD-RSH-CAM": ["Our DFT code then relaxed the perfect cell and eight of the defect's structures in DD-RSH-CAM, on the same lattice. The perfect cell's atoms moved by up to 0.01 Å, which gained 0.01 eV, and the defect's structures were given the same moves beforehand. The valence-band top and the gap of 2.38 eV are DD-RSH-CAM's by our DFT code for the crystal's own cell, whose atoms were relaxed likewise, but on a k-mesh and with its symmetry kept. That widened the gap by 0.01 eV. DD-RSH-CAM's share of exact exchange falls from 100% at short range to 11% at long range, which is the inverse of the crystal's electronic permittivity, and is half way between at 0.4 Å.", "A carrier that is widely spread in r²SCAN isn't shown to be localised in the hybrid. In so small a cell such a hole's exchange with itself and the size correction tend to make its level too deep, and it may really be shallow.", "A charge of +4 isn't counted, since its last carriers may belong to the host, and stay near the defect only in so small a cell. But it may be a real state of the defect.", "At each structure's end our DFT code searched for a lower electronic state, with the net spin free. The atoms were held in that search, so it can miss a state that is lower only once they have moved. For the states that count it found none more than 0.03 eV lower.", "With r²SCAN, VASP also relaxed the states that are stable or nearly so in a larger supercell, of 96 atoms whose images lie 13.4 Å apart, and corrected them likewise. That changed their energies by +0.04 eV at +4, −0.11 eV at +3, −0.29 eV at +2, −0.43 eV at +1, −0.31 eV at 0, −0.18 eV at −1 and 0.00 eV at −2. DD-RSH-CAM wasn't run in that cell, and its energies at those charges are given the same changes. A still larger cell might move a level by up to as much again, either way. Any other charge takes the change of the nearest one that was repeated without a trapped carrier. Where its own hole is spread and not trapped, that state takes the change of the one without it.", "As the Fermi level rises through the gap, the defect's charge seems to go from +4 to 0, then −1, then −2. (+4/0) isn't settled, and came out 0.15 eV above the valence-band top and 2.23 eV below the conduction-band bottom. It takes more than one electron at once (negative U), and there the charge +3 lies 0.26 eV higher, +2 lies 0.18 eV higher and +1 lies 0.20 eV higher. (0/−1) lies 0.37 eV above the valence-band top and 2.00 eV below the conduction-band bottom. (−1/−2) lies 0.75 eV above the valence-band top and 1.62 eV below the conduction-band bottom.", "Counting from the valence-band top, the study from r²SCAN's energies, in HSE06's gap of 2.3 eV, has (+4/0) not settled; (0/−1) not settled; (−1/−2) at 0.75 eV. Not all of that study's levels are settled.", "At a charge of −2, it has 4 P at 2.36 Å, where Ga had 4 P at 2.37 Å. At a charge of −1, with one unpaired electron and 53% of the atoms' spin on one P, it has 4 P at 2.34 to 2.59 Å, where Ga had 4 P at 2.37 Å. At a charge of 0, with two unpaired electrons and 51% of the atoms' spin on two P, it has 4 P at 2.33 to 2.54 Å, where Ga had 4 P at 2.37 Å. At a charge of +4, it has 2 Ga at 2.47 Å, 1 Al at 2.50 Å and 7 P at 2.52 to 2.71 Å, where Ga had 4 P at 2.37 Å, and lies 2.4 Å off the site, and one P atom has moved 2.2 Å towards the defect's site, and two P have formed a bond of 2.27 Å.", "The defect's own relaxation in DD-RSH-CAM gained 0.02 eV at +4, 0.02 eV at +3, 0.02 eV at +2, 0.01 eV at +1, 0.03 eV at 0, 0.02 eV at −1 and 0.01 eV at −2.", "At a charge of −1 the defect can capture an electron from the conduction-band bottom, which frees 1.62 eV. The atoms then move, by 2.3 amu^½ Å in mass-weighted distance, and give 0.37 eV to phonons, so the emission peaks at 1.25 eV. Of that relaxation, 0.06 eV is the correction for the cell's size, mostly for the ions' polarisation beyond it. The motion and its forces are only those within the cell. By the forces that set off that motion, the phonons' mean energy is 34 meV, and so the Huang–Rhys factor is 11. That makes the band 0.27 eV wide at half its height in the cold, and 0.35 eV at 300 K. The two states' parabolas cross 1.0 eV up, which is the classical barrier to capture without light. Any error in DD-RSH-CAM's gap passes into these energies. Stiff modes rule the phonons' mean energy, so the Huang–Rhys factor is a lower bound. This hybrid's light, as it's calculated here, wasn't checked against measurement.", "That near the valence-band top, and at so high a charge, (+4/0) may not lie in the gap at all, given the error of the correction for the cell's size.", "The search can miss holes that are trapped on separate anions, and the hybrid was given a further start for them only where its notes say so, on one choice of atoms. So a state with several holes may lie lower than any here, by some tenths of an eV or more, which would move or add levels on the valence band's side."]}, "run_times": ["HSE06 single point, with a search for lower states, in our DFT code, 2 runs (48 atoms): 74 to 96 s each on 8 vCPUs (AMD EPYC, Intel Xeon).", "HSE06 relaxation, with a search for lower states, in our DFT code, 9 runs (48 atoms): 35 to 673 s each on 8 vCPUs (AMD EPYC, Intel Xeon).", "HSE06 band edges of the host in our DFT code (8 atoms): 6 s on 16 vCPUs (AMD EPYC).", "HSE06 relaxation of the host's own cell in our DFT code (8 atoms): 9 s on 8 vCPUs (AMD EPYC).", "HSE06 band edges of the host in our DFT code (8 atoms): 7 s on 8 vCPUs (AMD EPYC).", "DD-RSH-CAM single point, with a search for lower states, in our DFT code, 2 runs (48 atoms): 87 to 88 s each on 8 vCPUs (AMD EPYC, Intel Xeon).", "DD-RSH-CAM relaxation, with a search for lower states, in our DFT code, 9 runs (48 atoms): 55 to 914 s each on 8 vCPUs (AMD EPYC, Intel Xeon).", "DD-RSH-CAM band edges of the host in our DFT code (8 atoms): 7 s on 16 vCPUs (AMD EPYC).", "DD-RSH-CAM relaxation of the host's own cell in our DFT code (8 atoms): 35 s on 8 vCPUs (Intel Xeon).", "DD-RSH-CAM band edges of the host in our DFT code (8 atoms): 15 s on 8 vCPUs (AMD EPYC).", "HSE06 single point of a reference in our DFT code, 2 runs (1 to 4 atoms): 7 to 23 s each on 8 vCPUs (AMD EPYC).", "r²SCAN single point, with a search for lower states, in our DFT code, 4 runs (48 atoms): 34 to 47 s each on 8 vCPUs (Intel Xeon).", "r²SCAN single point of a reference in our DFT code, 2 runs (1 to 4 atoms): 4 to 6 s each on 8 vCPUs (AMD EPYC)."]}